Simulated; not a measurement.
{"formula": "Na2BaFeV2O8", "space_group": "C2/m", "property": "refractive index and optical absorption", "method": {"name": "r²SCAN+U by independent particles, moved to HSE06's gap, without excitons, local fields, phonons or spin–orbit coupling", "program": "dft", "known_error": "We have no test on magnets, and in our tests on 54 other crystals with direct gaps over 1.2 eV, it missed the refractive index measured below the gap by 3% on average."}, "notes": ["In a magnet one shift for all transitions is crude, and those within an ion's own shell, which colour many such crystals, are missing.", "The onsets share the error of HSE06's gap. In our tests on 44 magnetic insulators of 3d metals, HSE06 missed the measured gap, mostly an edge of absorption, by 0.7 eV on average, and was usually too wide.", "Coordinates of k are in the reciprocal axes of the conventional cell.", "The remaining notes are on the crystal's structure and ground state.", "In our tests on oxides, the gap in r²SCAN with a U missed measured ones by 0.5 eV on average, and was about as often too wide as too narrow.", "r²SCAN+U can choose the wrong magnetic order, or give one to a crystal that really has none.", "With a U, an order of the d orbitals can distort a crystal far more than it really does."], "caution": "The crystal's structure or ground state is in some doubt; see the notes after the results.", "structure": {"cell": {"a": 9.767, "b": 5.564, "c": 7.066, "beta": 90.02}, "sites": [["Na", "4i", 0.3366, 0, 0.6624], ["Ba", "2a", 0, 0, 0], ["Fe", "2c", 0, 0, 0.5], ["V", "4i", 0.333, 0, 0.2273], ["O", "4i", 0.1692, 0, 0.3132], ["O", "4i", 0.335, 0, 0.9883], ["O", "8j", 0.085, 0.2517, 0.683]], "relaxed_in": "r²SCAN+U (U = 2.5 eV on Fe and 1 eV on V)", "starting_structure": "a measured one from the Crystallography Open Database"}, "values": {"refractive_index_at_long_wavelengths": 2.02, "electronic_permittivity": 4.08, "refractive_index_at_589_nm": 2.13, "refractive_index_at_589_nm_by_polarisation": {"at 27° from c": 2.1, "along b": 2.1, "at 27° from a": 2.17}, "birefringence_at_long_wavelengths": 0.042, "birefringence_at_589_nm": 0.074, "abbe_number": null, "onset_of_direct_absorption_at_1_per_μm_eV": 2.59, "onset_above_band_gap_eV": 0.41, "onset_of_direct_absorption_at_10_per_μm_eV": 2.72, "direct_absorption_at_589_nm_per_μm": 0, "efficiency_of_an_ideal_solar_cell_0.5_μm_thick_by_direct_absorption_percent": 8.7}, "ground_state": {"method": "r²SCAN+U", "program": "dft", "energy_above_hull_meV_per_atom": 0, "magnetic_order": "ferromagnetic", "kind_of_order_is_decided_in_this_method": false}, "notes_on_the_results": {"notes": ["Every transition is moved up by 0.58 eV, which makes the least direct gap 2.31 eV, as in HSE06. The band gap in HSE06 is 2.19 eV, and without phonons nothing is absorbed between the two.", "The transition across r²SCAN+U's least direct gap, at the zone-boundary point k = (1, 0, −0.5), is forbidden or nearly so: its Kane energy 2|p|²/m is under 0.01 eV. The first transition at that point whose mean Kane energy is 1 eV or more lies 2.73 eV higher.", "Some polarisation reaches 1 per μm at 2.53 eV, and at 2.66 eV all of them do, a spread of 0.13 eV. The first polarisation lies along b and the last at 11° from c, 90° apart.", "Up to 9 eV, the mean ε₂, smoothed, has peaks of 1.4 at 2.8 eV, 1.4 at 4.5 eV and 5.2 at 5.9 eV.", "The mean index rises by 0.1945 from 656 to 486 nm, for an Abbe number of 5.8, which doesn't count, since the crystal absorbs at or near those wavelengths.", "Sunlight (AM1.5G) offers 10.8 mA/cm² above the band gap of 2.19 eV, of which a film 500 nm thick on a mirror, with no reflection at its front, absorbs 5.0 by direct transitions. With only the radiative loss of a perfect absorber with that gap, a film's efficiency would be 8.7%.", "The remaining notes are on the crystal's structure and ground state.", "The crystal's structure is within 0.1 Å of space group P-3m1.", "The crystal's relaxation began in space group P-3m1 with 14 atoms in the primitive cell, and didn't keep that symmetry.", "The magnetic order is undecided, since the lowest states are too close to rank with confidence.", "The gap depends on the order: in r²SCAN+U and on the same k-points, another state, with opposed spins and no net moment, has a gap that is 0.07 eV wider."]}, "run_times": {"this_property": ["HSE06 single point with band energies (14 atoms, 36 k-points, bands at 4 k-points, spin-polarised): 42 s on 16 vCPUs (AMD EPYC).", "r²SCAN+U single point with independent-particle optics, 2 runs (14 atoms, 240 k-points, spin-polarised): 45 s (1 k-point for the optics, 41 empty bands) and 10 min (62 empty bands) on 16 vCPUs (AMD EPYC).", "Together these used 3.2 vCPU-hours."]}}